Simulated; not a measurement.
{"material": "amorphous SiO₂/largely crystalline HfO₂ with an oxide layer of 75% Zr and 25% Nd", "family": "dipole layers between amorphous silica and largely crystalline hafnia", "design": {"dopant": "Zr", "codopant": "Nd", "share": 25}, "added_cations_1e14_per_cm2": {"Nd": 1.81, "Zr": 5.44}, "method": "Learned potentials made this structure. NEP89 quenched the two films, and PET-MAD relaxed them, and then, with every mass set to 25 u, melted the middle of the stack at 5000 K, held it at 3200 K for 4.5 ps, cooled it to 1400 K in 9 ps and then to 100 K, and relaxed it. r²SCAN in our DFT code at 500 eV (PAW, Γ point, dipole correction) then relaxed it for up to 12 steps, towards 0.12 eV/Å. Atoms tagged 0 stayed where the potentials put them, and those tagged 2 moved as one body. The undoped stacks' and crystalline oxides' values were calculated beforehand in our DFT code, with the same PAW files. A threshold shift is the vacuum step of a blank, which is the same stack with a layer of HfO₂, less this stack's. The learned potential is poor for open 4f shells, so it melted La in place of Nd, and only the DFT relaxation tells the two apart. There Nd is trivalent, with its 4f electrons held in the core, so their levels are left out of the gap.", "check_against_measurements": "This method missed its check: for six elements, differences between mean shifts were 0.32 V off, where 0.25 was allowed and predicting no change gives 0.44. That supports a large change's direction, and not its size. The other quantities are unchecked. No measured shift was compared for Nd. No measured shift was compared for Zr.", "limits": "There is no silicon channel, gate metal or fixed charge, and the layer was put at the interface by hand. The potentials have no explicit long-range electrostatics. PET-MAD's energies favour large dipoles more than r²SCAN's do, so it probably exaggerates differences between layers. The slab's free faces can set its gap. The melt's height is fixed by an assumed volume for each oxide, which the added thickness mostly repeats.", "note": "This is one small glass. Its step scatters from glass to glass by 0.6 to 1.2 V, depending on the layer, so only the mean of many is a prediction. A state's shares are as our DFT code divides it among the atoms, and another division would give other shares.", "caution": "Some of these results are doubtful; see the notes after them.", "zero_of_the_shifts": "The blank only adds HfO₂ to HfO₂, which should shift nothing, yet its vacuum step lies 0.26 ± 0.05 V from that of the stack with no layer, for an unknown cause. So the zero of these shifts is unsure by about that much, and those from the blank were mostly more negative than the measured ones. This layer's mean shift is negative from the blank and positive from the stack with no layer, so the calculation doesn't show which way it moves a threshold.", "threshold_shift_of_all_cells_V": {"mean": -0.208, "standard_error": 0.073, "cells": 128, "mean_from_the_stack_with_no_layer": 0.056}, "r2SCAN": {"vacuum_step_hafnia_less_silica_eV": 0.198, "slab_gap_eV": 3.475, "highest_filled_state_shares": {"Si": 0.0, "O": 0.95, "Hf": 0.05, "Zr": 0.0, "Nd": 0.0}, "lowest_empty_state_shares": {"Si": 0.01, "O": 0.35, "Hf": 0.04, "Zr": 0.53, "Nd": 0.06}, "threshold_shift_V": -1.798, "largest_force_left_eV_per_angstrom": 0.593, "dopants": {"Nd": {"effective_coordination_number": 5.1, "oxygen_bond_angstrom": 2.42, "share_of_its_oxygens_on_Si": 0.64, "share_of_its_oxygens_on_Hf": 0.36}, "Zr": {"effective_coordination_number": 5.47, "oxygen_bond_angstrom": 2.098, "share_of_its_oxygens_on_Si": 0.23, "share_of_its_oxygens_on_Hf": 0.73}}, "Si_O_Si_bridges": 41, "oxygens_on_one_Si": 14, "O_O_bonds": 0}, "structure_from_the_learned_potentials": {"cell_angstrom": [10.5, 10.5, 29.0], "elements": "Si Si Si Si O Si O O O O O O O O Si O Si O O O O Si Si O Si O Si Si O Si O Si O O Si O O Si Si O Si O O O Si O Si O O O O O O O O Si O O O Si O O O O O O Si O O O Si O O O O Hf Hf Hf O O Hf O Hf O Hf O O Hf O O Hf Hf O O Hf Hf O O Hf Hf O O O O Hf O O Hf O Hf O O Hf O O O O O O O Hf O O O O Hf Hf O O O O O Hf Hf O O O O O O O O Hf Hf O O O O O O Zr O Nd Zr Nd Zr Zr O O Zr O O O O O O Zr", "tags": "10110101010010101001100110010000001010010001110011011111001011010101111012222222211112211112212111111122111221212121221211121121221112221212222211111111111111111111111", "positions_angstrom": [[7.218, 2.769, 10.985], [0.029, 0.477, 6.246], [5.346, 0.979, 16.314], [2.543, 1.977, 10.058], [0.359, 4.674, 5.607], [0.925, 5.255, 11.917], [9.82, 3.483, 7.629], [9.514, 8.724, 12.708], [0.684, 6.24, 7.816], [7.22, 1.161, 11.369], [0.181, 1.954, 5.594], [3.672, 9.9, 7.898], [1.537, 6.571, 14.884], [10.15, 7.222, 5.618], [4.658, 3.823, 9.539], [7.643, 7.976, 5.696], [10.308, 6.183, 9.221], [6.54, 6.491, 7.494], [8.519, 3.264, 5.326], [3.579, 9.052, 10.464], [1.718, 9.975, 12.043], [5.299, 6.483, 8.505], [2.772, 0.63, 7.296], [1.152, 1.828, 10.906], [7.05, 10.255, 10.498], [7.267, 3.893, 7.548], [9.726, 9.904, 8.767], [0.587, 0.276, 11.182], [4.418, 3.445, 7.997], [9.18, 8.419, 6.122], [9.658, 9.838, 5.446], [4.358, 3.107, 6.427], [4.987, 6.878, 5.415], [2.139, 1.494, 8.525], [9.569, 7.389, 11.793], [1.559, 10.446, 6.454], [7.717, 8.951, 16.421], [0.732, 6.16, 6.186], [6.57, 6.749, 5.905], [5.311, 7.956, 9.112], [3.713, 6.039, 6.078], [9.44, 8.628, 7.741], [3.912, 6.239, 7.682], [5.758, 2.962, 10.299], [4.537, 9.383, 9.196], [5.102, 7.651, 16.346], [8.556, 4.02, 8.503], [9.779, 0.637, 7.69], [6.399, 0.88, 15.111], [9.92, 7.488, 10.172], [2.232, 6.563, 5.685], [0.017, 4.08, 12.61], [5.223, 5.377, 9.708], [8.604, 2.742, 17.693], [8.328, 3.133, 9.835], [2.777, 5.817, 14.074], [7.074, 5.351, 5.255], [8.817, 5.601, 8.826], [8.407, 6.306, 12.08], [9.993, 3.36, 6.017], [0.677, 5.257, 10.293], [3.546, 1.013, 10.903], [3.708, 4.437, 5.73], [0.458, 9.973, 9.79], [3.584, 1.677, 6.338], [9.867, 0.726, 12.118], [7.146, 3.866, 5.923], [3.185, 3.467, 10.151], [5.754, 10.41, 9.514], [8.384, 10.109, 9.618], [3.335, 10.085, 11.708], [5.812, 2.971, 5.693], [3.575, 5.643, 17.502], [0.625, 6.705, 23.692], [7.628, 6.704, 23.685], [4.128, 0.086, 22.215], [5.877, 2.75, 23.315], [7.628, 0.088, 22.216], [5.878, 4.221, 21.922], [9.38, 6.749, 21.729], [9.377, 2.75, 23.322], [4.488, 2.336, 16.443], [4.347, 8.697, 14.752], [7.802, 5.543, 20.032], [9.253, 1.569, 19.558], [5.879, 6.748, 21.729], [9.378, 4.221, 21.931], [2.051, 0.481, 15.634], [6.362, 8.326, 14.127], [6.025, 8.329, 18.9], [0.194, 6.416, 16.535], [7.628, 5.336, 22.212], [7.624, 3.898, 23.742], [0.389, 8.544, 16.473], [0.628, 5.338, 22.218], [2.19, 1.48, 19.459], [1.884, 0.178, 17.807], [7.068, 5.634, 14.308], [9.558, 6.491, 19.634], [2.352, 5.35, 19.211], [9.353, 0.159, 18.064], [1.531, 2.414, 16.386], [2.374, 1.501, 21.732], [2.376, 9.474, 21.931], [3.17, 3.77, 16.725], [0.568, 5.246, 20.164], [0.602, 0.163, 20.074], [0.626, 0.088, 22.218], [5.879, 1.498, 21.732], [7.479, 9.503, 18.308], [2.374, 6.752, 21.734], [6.938, 9.092, 11.59], [4.128, 5.336, 22.214], [2.109, 1.636, 14.011], [4.129, 6.703, 23.688], [0.386, 2.576, 19.002], [9.377, 9.472, 21.926], [4.128, 3.896, 23.74], [6.692, 5.843, 17.368], [5.878, 9.47, 21.925], [5.9, 1.69, 19.622], [4.122, 10.406, 15.944], [4.126, 5.869, 19.947], [0.627, 1.455, 23.693], [9.343, 5.446, 17.857], [0.352, 9.328, 18.345], [2.377, 2.75, 23.318], [9.32, 7.163, 15.113], [7.626, 9.146, 23.743], [0.624, 9.148, 23.743], [7.505, 0.262, 20.009], [9.07, 2.494, 14.236], [5.15, 6.696, 18.277], [2.376, 8.0, 23.319], [4.128, 9.145, 23.742], [0.628, 3.898, 23.745], [0.43, 6.732, 12.447], [7.628, 1.455, 23.692], [0.908, 7.21, 18.553], [4.127, 1.454, 23.687], [2.378, 4.222, 21.929], [9.377, 1.501, 21.735], [5.878, 7.998, 23.315], [9.376, 7.999, 23.315], [2.398, 5.203, 12.563], [4.295, 9.751, 12.923], [6.092, 0.634, 17.763], [3.234, 4.553, 14.926], [9.913, 4.635, 15.452], [0.114, 0.074, 14.717], [0.369, 8.522, 14.381], [2.837, 3.361, 18.894], [7.83, 10.47, 13.735], [10.373, 3.384, 17.031], [6.148, 6.94, 12.328], [7.146, 7.174, 15.721], [8.649, 4.531, 13.741], [1.314, 4.827, 17.322], [3.957, 6.903, 13.756], [7.46, 4.216, 18.543], [7.448, 3.642, 12.292], [4.071, 0.819, 19.943], [9.075, 8.334, 19.038], [2.324, 9.11, 14.738], [5.658, 3.407, 18.658], [7.699, 2.786, 20.038], [0.295, 2.048, 13.387]]}, "structure_after_r2SCAN": {"cell_angstrom": [10.5, 10.5, 29.0], "elements": "Si Si Si Si O Si O O O O O O O O Si O Si O O O O Si Si O Si O Si Si O Si O Si O O Si O O Si Si O Si O O O Si O Si O O O O O O O O Si O O O Si O O O O O O Si O O O Si O O O O Hf Hf Hf O O Hf O Hf O Hf O O Hf O O Hf Hf O O Hf Hf O O Hf Hf O O O O Hf O O Hf O Hf O O Hf O O O O O O O Hf O O O O Hf Hf O O O O O Hf Hf O O O O O O O O Hf Hf O O O O O O Zr O Nd Zr Nd Zr Zr O O Zr O O O O O O Zr", "tags": "10110101010010101001100110010000001010010001110011011111001011010101111012222222211112211112212111111122111221212121221211121121221112221212222211111111111111111111111", "positions_angstrom": [[7.214, 2.732, 10.981], [0.029, 0.477, 6.246], [5.35, 1.314, 15.979], [2.493, 2.054, 10.028], [0.359, 4.674, 5.607], [0.924, 5.393, 11.824], [9.82, 3.483, 7.629], [9.586, 8.964, 12.414], [0.684, 6.24, 7.816], [7.195, 1.13, 11.354], [0.181, 1.954, 5.594], [3.672, 9.9, 7.898], [1.592, 6.874, 14.619], [10.15, 7.222, 5.618], [4.656, 3.83, 9.543], [7.643, 7.976, 5.696], [10.292, 6.219, 9.183], [6.54, 6.491, 7.494], [8.519, 3.264, 5.326], [3.488, 9.11, 10.431], [1.663, 10.079, 12.035], [5.299, 6.483, 8.505], [2.772, 0.63, 7.296], [1.102, 1.915, 10.857], [7.036, 10.253, 10.452], [7.267, 3.893, 7.548], [9.726, 9.904, 8.767], [0.48, 0.395, 11.206], [4.418, 3.445, 7.997], [9.18, 8.419, 6.122], [9.658, 9.838, 5.446], [4.358, 3.107, 6.427], [4.987, 6.878, 5.415], [2.139, 1.494, 8.525], [9.572, 7.542, 11.656], [1.559, 10.446, 6.454], [7.612, 9.354, 16.081], [0.732, 6.16, 6.186], [6.57, 6.749, 5.905], [5.26, 7.947, 9.134], [3.713, 6.039, 6.078], [9.44, 8.628, 7.741], [3.912, 6.239, 7.682], [5.75, 2.973, 10.314], [4.51, 9.389, 9.206], [5.093, 7.868, 16.097], [8.556, 4.02, 8.503], [9.779, 0.637, 7.69], [6.433, 1.365, 14.816], [9.907, 7.57, 10.035], [2.232, 6.563, 5.685], [0.03, 4.246, 12.548], [5.243, 5.381, 9.706], [8.5, 3.19, 17.334], [8.311, 3.121, 9.821], [2.819, 6.075, 13.845], [7.074, 5.351, 5.255], [8.817, 5.601, 8.826], [8.441, 6.424, 11.964], [9.993, 3.36, 6.017], [0.677, 5.308, 10.217], [3.512, 1.091, 10.819], [3.708, 4.437, 5.73], [0.412, 10.049, 9.828], [3.584, 1.677, 6.338], [9.816, 0.976, 12.154], [7.146, 3.866, 5.923], [3.158, 3.535, 10.117], [5.723, 10.421, 9.491], [8.353, 10.156, 9.548], [3.283, 10.2, 11.636], [5.812, 2.971, 5.693], [3.344, 6.065, 17.226], [0.418, 7.145, 23.314], [7.421, 7.144, 23.307], [3.92, 0.526, 21.836], [5.67, 3.19, 22.937], [7.42, 0.527, 21.838], [5.67, 4.661, 21.544], [9.172, 7.189, 21.351], [9.169, 3.19, 22.943], [4.153, 2.42, 16.09], [4.382, 8.869, 14.541], [7.604, 5.964, 19.652], [9.113, 1.988, 19.155], [5.671, 7.188, 21.351], [9.171, 4.661, 21.553], [2.357, 0.85, 15.43], [6.421, 8.526, 13.96], [5.968, 8.657, 18.513], [0.127, 6.792, 16.269], [7.421, 5.775, 21.834], [7.416, 4.338, 23.364], [0.409, 8.878, 16.193], [0.42, 5.777, 21.839], [2.03, 1.884, 19.144], [1.837, 0.564, 17.495], [7.074, 5.889, 14.143], [9.354, 6.946, 19.277], [2.122, 5.756, 18.911], [9.245, 0.576, 17.64], [1.507, 2.775, 15.872], [2.167, 1.941, 21.354], [2.169, 9.914, 21.553], [3.077, 4.11, 16.51], [0.295, 5.611, 19.778], [0.416, 0.594, 19.704], [0.418, 0.528, 21.84], [5.672, 1.938, 21.354], [7.373, 9.893, 17.999], [2.166, 7.192, 21.356], [6.934, 9.003, 11.417], [3.92, 5.776, 21.835], [2.301, 1.794, 13.661], [3.922, 7.142, 23.309], [0.264, 2.888, 18.487], [9.169, 9.912, 21.548], [3.921, 4.335, 23.362], [6.431, 6.059, 17.046], [5.671, 9.91, 21.547], [5.734, 2.099, 19.26], [4.317, 10.582, 15.688], [3.923, 6.203, 19.645], [0.419, 1.895, 23.314], [9.0, 6.204, 17.399], [0.237, 9.76, 17.99], [2.17, 3.189, 22.94], [9.314, 7.707, 14.805], [7.418, 9.586, 23.364], [0.417, 9.587, 23.365], [7.362, 0.679, 19.64], [9.354, 2.838, 14.513], [5.007, 7.009, 18.02], [2.169, 8.44, 22.941], [3.921, 9.584, 23.363], [0.42, 4.338, 23.367], [0.438, 6.89, 12.284], [7.42, 1.895, 23.313], [0.782, 7.579, 18.274], [3.919, 1.893, 23.308], [2.17, 4.662, 21.55], [9.169, 1.941, 21.357], [5.67, 8.438, 22.937], [9.169, 8.439, 22.937], [2.429, 5.398, 12.382], [4.345, 9.938, 12.765], [6.054, 1.055, 17.443], [3.332, 4.853, 14.723], [9.774, 5.186, 15.184], [0.254, 0.38, 14.553], [0.503, 8.864, 14.11], [2.696, 3.743, 18.599], [7.899, 10.473, 13.872], [10.237, 3.583, 16.429], [6.178, 7.046, 12.231], [7.206, 7.388, 15.578], [8.622, 4.711, 13.552], [1.116, 5.096, 16.989], [4.01, 7.122, 13.452], [7.324, 4.594, 18.185], [7.485, 3.603, 12.286], [3.915, 1.198, 19.573], [8.988, 8.84, 18.77], [2.427, 9.408, 14.63], [5.481, 3.761, 18.177], [7.515, 3.189, 19.66], [0.416, 2.225, 13.393]]}, "notes_on_the_results": {"known_limit": "Where our DFT code holds a lanthanide's 4f shell in the core, it uses pslibrary's PAW files with an added f projector. That projector was set by agreement with VASP, so a repeat in VASP isn't wholly independent. "}, "run_times": ["melt and quench of 2 cells with the learned potential PET-MAD, 64 runs (167 atoms): 2,151 to 5,577 s each on 4 vCPUs (AMD EPYC, Intel Xeon).", "r²SCAN relaxation in our DFT code, 128 runs (167 atoms): 138 to 775 s each on 16 vCPUs (AMD EPYC, Intel Xeon).", "HSE06 single point in our DFT code, 4 runs (167 atoms): 468 to 963 s each on 16 vCPUs (AMD EPYC, Intel Xeon)."]}